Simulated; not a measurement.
{"material": "CoAl(110) on TaB(101) (CrB structure)", "family": "metal films on borides", "design": {"metal": "CoAl(110)", "substrate": "TaB(101)"}, "interface": "CoAl(110) on TaB(101) (CrB structure)", "metal_structure": "caesium chloride", "model": "A clean film on a clean face, at 0 K. It is strained to a common cell with at least six of its atoms to a layer, and never to a smaller one or a multiple of that, even where the two lattices match, so it usually meets the face at many different sites. The work of adhesion is the work to part them, or twice the metal's surface energy if that is less. The contact angle follows from it by the Young–Dupré equation.", "method": "r²SCAN+rVV10 with PAW at 450 eV, in the DFT code. The learned potential PET-MAD searched for the face's reconstruction and the film's placing, and DFT relaxed the lowest that it found, with the ceramic's lower half held and the film's outer layers rigid. There is no dipole correction. Each material's crystal and surface energy, and an insulator's band edges, were calculated once beforehand, and aren't among this design's timed runs.", "check_against_measurements": {"summary": "The work of adhesion was compared with published wetting, mostly read at second hand (Samsonov 1973, Passerone 2006 and 2007, and others). Nearly all is of liquid drops, whose works were divided by 0.78, the median ratio of the liquids' measured tensions to the calculated surface energies. On 18 pairs, changes were 1.21 J/m² off, against 1.36 for predicting none. All 18 were calculated to wet fully, though 13 were measured at over 90°, perhaps on oxidised faces. Each value is then twice the metal's surface energy, whatever the substrate. With one disputed pair, Cu on TiB₂, the method is no better than predicting no change. The height is unchecked. Those pairs are all on TiB₂, ZrB₂ and HfB₂, so the other borides are unchecked, as are films of Sb, Bi and compounds.", "properties": {"work of adhesion": {"bar": "missed, with an error in a change of 1.21 J/m² where at most 0.45 was allowed, and 55% of signs right where 80% were needed", "least_change_taken_as_resolved": "1.3 J/m²"}}}, "warnings": ["The film is perfectly ordered, and none of its elements is let gather at a face. Its contact angle is only formal."], "caution": "Some of these results are doubtful; see the notes after them.", "work_of_adhesion_J_per_m2": 4.07, "work_to_part_J_per_m2": 4.07, "work_to_part_before_sides_relax_J_per_m2": 5.63, "work_to_part_by_PET_MAD_J_per_m2": 3.63, "given_back_as_sides_relax_J_per_m2": {"film": 1.34, "ceramic": 0.23}, "contact_angle_degrees": 59, "metal_surface_energy_J_per_m2": 2.67, "ceramic_surface_energy_mean_of_both_faces_J_per_m2": 3.74, "first_layer_above_highest_ceramic_atom_angstrom": 1.68, "first_layer_to_nearest_ceramic_atom": {"Al–Ta": {"least_angstrom": 2.53, "mean_angstrom": 2.8, "film_atoms": 7, "film_atoms_near_the_least": 4, "near_means_within_angstrom": 0.35}, "Al–B": {"least_angstrom": 2.2, "mean_angstrom": 2.59, "film_atoms": 7, "film_atoms_near_the_least": 3, "near_means_within_angstrom": 0.35}, "Co–Ta": {"least_angstrom": 2.38, "mean_angstrom": 2.58, "film_atoms": 7, "film_atoms_near_the_least": 6, "near_means_within_angstrom": 0.35}, "Co–B": {"least_angstrom": 2.03, "mean_angstrom": 2.27, "film_atoms": 7, "film_atoms_near_the_least": 5, "near_means_within_angstrom": 0.35}}, "in_the_top_angstrom_of_a_cell_of_the_bare_face": "4 B and 2 Ta", "area_angstrom2": 78.7, "film_principal_strains": [0.0595, -0.0547], "angle_as_laid_between_film_shortest_in_plane_bond_and_face_shortest_repeat_degrees": 32.5, "k_mesh": [3, 3, 1], "crystals": ["TaB is indexed in Cmcm, with a = 3.272 Å, b = 8.666 Å, c = 3.150 Å, as DFT relaxed it. It started from the Crystallography Open Database's entry 2310099, which PET-MAD relaxed first.", "CoAl is indexed in Pm-3m, with a = 2.818 Å, as DFT relaxed it. It started from the Materials Project's entry mp-284, which PET-MAD relaxed first."], "structure_relaxed_by_PET_MAD": {"cell_angstrom": [[0.0, 8.666, 0.0], [-9.084, 0.0, 0.0], [0.0, 0.0, 26.821]], "elements": ["Ta", "Ta", "Ta", "Ta", "B", "B", "B", "B", "Ta", "Ta", "Ta", "Ta", "B", "B", "B", "B", "Ta", "Ta", "B", "B", "Ta", "Ta", "B", "B", "Ta", "Ta", "Ta", "Ta", "B", "B", "B", "B", "Ta", "Ta", "Ta", "Ta", "B", "B", "B", "B", "Ta", "Ta", "Ta", "Ta", "B", "B", "B", "B", "Ta", "Ta", "Ta", "Ta", "B", "B", "B", "B", "Ta", "Ta", "Ta", "Ta", "B", "B", "B", "B", "Al", "Al", "Al", "Al", "Al", "Al", "Al", "Co", "Co", "Co", "Co", "Co", "Co", "Co", "Al", "Al", "Al", "Al", "Al", "Al", "Al", "Co", "Co", "Co", "Co", "Co", "Co", "Co", "Al", "Al", "Al", "Al", "Al", "Al", "Al", "Co", "Co", "Co", "Co", "Co", "Co", "Co", "Al", "Al", "Al", "Al", "Al", "Al", "Al", "Co", "Co", "Co", "Co", "Co", "Co", "Co"], "positions_angstrom": [[-3.892, 5.607, 5.518], [-8.434, 5.607, 5.518], [-1.621, 7.39, 5.521], [-6.163, 7.39, 5.521], [-3.872, 8.063, 5.5], [-8.414, 8.063, 5.5], [-1.601, 4.934, 5.5], [-6.143, 4.934, 5.5], [-2.706, 1.223, 6.586], [-7.248, 1.223, 6.586], [-0.435, 3.11, 6.587], [-4.977, 3.11, 6.587], [-2.694, 3.743, 6.371], [-7.236, 3.743, 6.371], [-0.422, 0.589, 6.371], [-4.965, 0.589, 6.371], [-3.816, 7.393, 7.738], [-8.359, 7.393, 7.738], [-3.822, 4.866, 7.72], [-8.364, 4.866, 7.72], [-1.546, 5.606, 7.738], [-6.088, 5.606, 7.738], [-1.551, 8.133, 7.721], [-6.093, 8.133, 7.721], [-0.374, 1.262, 8.835], [-4.916, 1.262, 8.835], [-2.645, 3.072, 8.835], [-7.187, 3.072, 8.835], [-0.374, 3.812, 8.835], [-4.916, 3.812, 8.835], [-2.645, 0.522, 8.835], [-7.187, 0.522, 8.835], [-3.758, 5.602, 10.005], [-8.303, 5.604, 10.002], [-1.478, 7.402, 10.013], [-6.026, 7.405, 10.011], [-3.749, 8.129, 10.013], [-8.287, 8.132, 10.019], [-1.481, 4.867, 10.002], [-6.029, 4.872, 10.007], [-2.563, 1.248, 11.123], [-7.096, 1.248, 11.135], [-0.304, 3.074, 11.085], [-4.845, 3.076, 11.092], [-2.567, 3.817, 11.099], [-7.119, 3.83, 11.078], [-0.276, 0.504, 11.115], [-4.833, 0.503, 11.102], [-1.42, 5.589, 12.313], [-5.97, 5.578, 12.301], [-3.675, 7.396, 12.339], [-8.195, 7.41, 12.359], [-1.385, 8.154, 12.265], [-5.917, 8.15, 12.284], [-3.682, 4.854, 12.24], [-8.247, 4.875, 12.26], [-0.198, 1.296, 13.302], [-4.738, 1.252, 13.328], [-2.515, 3.065, 13.313], [-7.065, 3.138, 13.274], [-0.24, 3.753, 13.316], [-4.766, 3.784, 13.313], [-2.435, 0.529, 13.425], [-6.968, 0.517, 13.471], [-1.851, 13.497, 15.274], [-0.744, 9.2, 15.656], [-8.425, 14.339, 14.82], [-4.544, 11.752, 15.392], [-3.345, 7.87, 15.263], [-7.274, 10.433, 15.491], [-5.815, 15.47, 15.106], [-3.854, 14.143, 14.192], [-2.727, 10.25, 15.301], [-1.265, 16.022, 14.15], [-6.465, 13.066, 15.309], [-5.331, 9.202, 15.532], [-0.073, 11.863, 15.272], [-7.849, 8.094, 15.148], [-2.674, 14.845, 17.365], [-1.377, 11.153, 17.308], [-0.102, 7.303, 17.258], [-5.216, 13.65, 17.296], [-3.961, 9.883, 17.362], [-7.841, 12.414, 17.289], [-6.628, 8.566, 17.361], [-3.286, 12.382, 17.335], [-2.058, 8.59, 17.415], [-0.733, 13.576, 17.349], [-5.902, 11.147, 17.366], [-4.609, 7.422, 17.354], [-8.515, 9.897, 17.435], [-7.203, 14.839, 17.225], [-2.021, 12.975, 19.328], [-0.723, 9.261, 19.328], [-8.51, 14.213, 19.328], [-4.616, 11.737, 19.328], [-3.319, 8.023, 19.328], [-7.212, 10.499, 19.328], [-5.914, 15.451, 19.328], [-3.968, 14.213, 19.328], [-2.67, 10.499, 19.328], [-1.372, 15.451, 19.328], [-6.563, 12.975, 19.328], [-5.265, 9.261, 19.328], [-0.074, 11.737, 19.328], [-7.861, 8.023, 19.328], [-2.67, 14.832, 21.321], [-1.372, 11.118, 21.321], [-0.074, 7.404, 21.321], [-5.265, 13.594, 21.321], [-3.967, 9.88, 21.321], [-7.861, 12.356, 21.321], [-6.563, 8.642, 21.321], [-3.319, 12.356, 21.321], [-2.021, 8.642, 21.321], [-0.723, 13.594, 21.321], [-5.914, 11.118, 21.321], [-4.616, 7.404, 21.321], [-8.51, 9.88, 21.321], [-7.212, 14.832, 21.321]]}, "structure_relaxed_by_DFT": {"cell_angstrom": [[0.0, 8.666, 0.0], [-9.084, 0.0, 0.0], [0.0, 0.0, 26.821]], "elements": ["Ta", "Ta", "Ta", "Ta", "B", "B", "B", "B", "Ta", "Ta", "Ta", "Ta", "B", "B", "B", "B", "Ta", "Ta", "B", "B", "Ta", "Ta", "B", "B", "Ta", "Ta", "Ta", "Ta", "B", "B", "B", "B", "Ta", "Ta", "Ta", "Ta", "B", "B", "B", "B", "Ta", "Ta", "Ta", "Ta", "B", "B", "B", "B", "Ta", "Ta", "Ta", "Ta", "B", "B", "B", "B", "Ta", "Ta", "Ta", "Ta", "B", "B", "B", "B", "Al", "Al", "Al", "Al", "Al", "Al", "Al", "Co", "Co", "Co", "Co", "Co", "Co", "Co", "Al", "Al", "Al", "Al", "Al", "Al", "Al", "Co", "Co", "Co", "Co", "Co", "Co", "Co", "Al", "Al", "Al", "Al", "Al", "Al", "Al", "Co", "Co", "Co", "Co", "Co", "Co", "Co", "Al", "Al", "Al", "Al", "Al", "Al", "Al", "Co", "Co", "Co", "Co", "Co", "Co", "Co"], "positions_angstrom": [[-3.892, 5.607, 5.518], [-8.434, 5.607, 5.518], [-1.621, 7.39, 5.521], [-6.163, 7.39, 5.521], [-3.872, 8.063, 5.5], [-8.414, 8.063, 5.5], [-1.601, 4.934, 5.5], [-6.143, 4.934, 5.5], [-2.706, 1.223, 6.586], [-7.248, 1.223, 6.586], [-0.435, 3.11, 6.587], [-4.977, 3.11, 6.587], [-2.694, 3.743, 6.371], [-7.236, 3.743, 6.371], [-0.422, 0.589, 6.371], [-4.965, 0.589, 6.371], [-3.816, 7.393, 7.738], [-8.359, 7.393, 7.738], [-3.822, 4.866, 7.72], [-8.364, 4.866, 7.72], [-1.546, 5.606, 7.738], [-6.088, 5.606, 7.738], [-1.551, 8.133, 7.721], [-6.093, 8.133, 7.721], [-0.374, 1.262, 8.835], [-4.916, 1.262, 8.835], [-2.645, 3.072, 8.835], [-7.187, 3.072, 8.835], [-0.374, 3.812, 8.835], [-4.916, 3.812, 8.835], [-2.645, 0.522, 8.835], [-7.187, 0.522, 8.835], [-3.755, 5.605, 10.001], [-8.3, 5.602, 10.001], [-1.485, 7.398, 10.008], [-6.021, 7.401, 10.009], [-3.753, 8.139, 10.014], [-8.291, 8.135, 10.011], [-1.48, 4.865, 10.006], [-6.031, 4.865, 10.012], [-2.559, 1.26, 11.114], [-7.102, 1.257, 11.103], [-0.3, 3.068, 11.084], [-4.838, 3.072, 11.08], [-2.566, 3.819, 11.092], [-7.105, 3.824, 11.066], [-0.282, 0.506, 11.095], [-4.829, 0.512, 11.093], [-1.412, 5.591, 12.305], [-5.969, 5.589, 12.308], [-3.679, 7.401, 12.34], [-8.209, 7.416, 12.314], [-1.397, 8.158, 12.257], [-5.927, 8.154, 12.293], [-3.677, 4.842, 12.224], [-8.255, 4.874, 12.283], [-0.187, 1.294, 13.282], [-4.736, 1.257, 13.324], [-2.507, 3.06, 13.302], [-7.042, 3.134, 13.265], [-0.235, 3.769, 13.319], [-4.757, 3.816, 13.308], [-2.42, 0.51, 13.42], [-6.982, 0.535, 13.429], [-1.795, 13.514, 15.224], [-0.735, 9.187, 15.63], [-8.381, 14.348, 14.744], [-4.518, 11.776, 15.377], [-3.327, 7.895, 15.227], [-7.253, 10.42, 15.465], [-5.768, 15.454, 15.087], [-3.794, 14.172, 14.139], [-2.706, 10.301, 15.294], [-1.258, 16.008, 14.123], [-6.475, 13.016, 15.299], [-5.29, 9.224, 15.527], [-0.056, 11.827, 15.256], [-7.816, 8.096, 15.096], [-2.672, 14.842, 17.32], [-1.365, 11.154, 17.279], [-0.096, 7.286, 17.214], [-5.204, 13.657, 17.266], [-3.938, 9.891, 17.342], [-7.838, 12.424, 17.26], [-6.622, 8.561, 17.326], [-3.277, 12.374, 17.307], [-2.04, 8.585, 17.382], [-0.736, 13.57, 17.329], [-5.89, 11.162, 17.332], [-4.601, 7.43, 17.324], [-8.499, 9.907, 17.392], [-7.183, 14.847, 17.192], [-2.013, 12.977, 19.294], [-0.715, 9.263, 19.294], [-8.502, 14.215, 19.294], [-4.608, 11.739, 19.294], [-3.31, 8.025, 19.294], [-7.204, 10.501, 19.294], [-5.906, 15.453, 19.294], [-3.959, 14.215, 19.294], [-2.662, 10.501, 19.294], [-1.364, 15.453, 19.294], [-6.555, 12.977, 19.294], [-5.257, 9.263, 19.294], [-0.066, 11.739, 19.294], [-7.853, 8.025, 19.294], [-2.662, 14.834, 21.286], [-1.364, 11.12, 21.286], [-0.066, 7.406, 21.286], [-5.257, 13.596, 21.286], [-3.959, 9.882, 21.286], [-7.853, 12.358, 21.286], [-6.555, 8.644, 21.286], [-3.31, 12.358, 21.286], [-2.013, 8.644, 21.286], [-0.715, 13.596, 21.286], [-5.906, 11.12, 21.286], [-4.608, 7.406, 21.286], [-8.502, 9.882, 21.286], [-7.204, 14.834, 21.286]]}, "notes_on_the_results": {"warnings": ["The first layer has been pulled out of shape. For 2 of its 7 Co, the nearest atom of the film's other layers is 3.30 to 3.44 Å away, against 2.46 Å as it was laid. Parting the film just behind that layer wasn't calculated."]}, "run_times": ["search of a film's placings with PET-MAD (120 atoms): 69 s on 16 vCPUs (Intel Xeon).", "r²SCAN+rVV10 relaxation of a slab, 5 runs (56 to 120 atoms): 27 to 809 s each on 16 vCPUs (AMD EPYC)."]}